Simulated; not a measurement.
{"formula": "CsHIF7", "space_group": "P-1", "property": "vacancy", "of": {"defect": "H vacancy", "charge": 0}, "method": {"name": "r²SCAN supercell, relaxed in a fixed cell", "program": "dft", "known_error": "In 25 pure metals the vacancy's energy was 0.3 eV from the measured one on average and up to 1.1 eV off, and five vacancies other than O's in compounds with a gap were 0.2 to 1.1 eV too low; no alloy or metallic compound was checked, and of magnetic compounds only two oxides, whose O vacancies were 0.3 and 0.9 eV too high."}, "notes": ["It is in a supercell of 100 atoms that repeats every 11.6 Å.", "In the compound the chemical potential of H is at most its element's, and wherever it is lower, the vacancy costs less by as much.", "Only the neutral defect was calculated, though in a crystal with a gap a charged one may cost less.", "The values leave out spin–orbit coupling.", "The remaining notes are on the crystal's structure and ground state.", "The gap of a halide in r²SCAN is typically 25 to 35% too narrow, by our tests.", "With spin–orbit coupling a gap in r²SCAN is usually too narrow, so it needn't be nearer the real one than the gap without."], "values": {"formation_energy_with_its_atom_put_in_its_element_eV": 3.71, "the_same_with_no_atom_moved_eV": 3.91, "element_as": "H₂ molecules", "change_of_net_moment_muB": 1.0}, "structure": {"cell": {"a": 5.324, "b": 8.197, "c": 8.442, "alpha": 108.7, "beta": 106.31, "gamma": 92.14}, "sites": [["Cs", "2i", 0.1556, 0.3307, 0.2264], ["H", "2i", 0.1883, 0.7147, 0.5559], ["I", "2i", 0.3041, 0.1471, 0.7315], ["F", "2i", 0.0583, 0.8469, 0.5317], ["F", "2i", 0.115, 0.3307, 0.8327], ["F", "2i", 0.2264, 0.0367, 0.8886], ["F", "2i", 0.2716, 0.6165, 0.5852], ["F", "2i", 0.41, 0.9895, 0.2913], ["F", "2i", 0.4346, 0.7263, 0.0569], ["F", "2i", 0.4722, 0.3068, 0.6554]], "relaxed_in": "r²SCAN", "starting_structure": "a measured one from the Crystallography Open Database"}, "ground_state": {"method": "r²SCAN", "program": "dft", "energy_above_hull_meV_per_atom": 0, "magnetic_order": "none"}, "notes_on_the_results": {"notes": ["Relaxing moves the nearest atom, F, by 0.25 Å inwards.", "The crystal's gap in r²SCAN is 5.39 eV, and the vacancy leaves 1.0 empty states in it, about 2.1 eV above the valence band.", "A learned potential (PET-OMat) gave DFT its first guess. It also pushed the atoms around this vacancy to look for other minima, and the lowest that it reached in that way led DFT to a higher form. Also relaxed: the same site from a pushed guess, 0.32 eV higher (its largest move is H's 2.24 Å, its shortest new contact is F–H at 1.15 Å and its highest filled level lies about 0.4 eV above the valence band)."]}, "run_times": {"this_property": ["The learned potential PET-OMat, relaxations of a supercell with a vacancy (99 atoms, 1 defect position): 4.1 min on 16 vCPUs (AMD EPYC).", "r²SCAN relaxation in a fixed cell, 5 runs (4 k-points): from 35 s (100 atoms, 6 steps) to 4.6 min (99 atoms, spin-polarised, 18 steps) on 16 vCPUs (AMD EPYC), summing to 10 min.", "r²SCAN single point, 7 runs: from 10 s (20 atoms, 60 k-points) to 97 s (99 atoms, 12 k-points, spin-polarised) on 16 vCPUs (AMD EPYC), summing to 5.5 min.", "r²SCAN single point (20 atoms, 20 k-points): 6 s on 4 vCPUs (AMD EPYC).", "Together these used 5.3 vCPU-hours.", "Its runs, timed or not, include those on the perfect crystal, but not any shared ones behind its element's energy."]}}